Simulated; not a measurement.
{"series": "On amorphous HfOF₂, one Hf atom takes one H after another", "what_changes": "their number", "about": "These values are gathered from the members' own records, and the series may have further members that aren't given here. A pair of members is compared in the methods that have both. The methods disagree on it if two put it in opposite orders, each by more than any stated margin, and it's otherwise too close to tell if one is within that margin. Signs are counted likewise. A percentage is null where the mean size is within the margin. Agreement between methods doesn't show that they're right.", "quantities": [{"quantity": "the energy to take up the last ligand from its acid, in eV", "methods_and_checks": ["A model of a step in thermal atomic layer etching. Materials and reagents are varied systematically, so this pair needn't be a known or workable etch. Each value is the energy of its equation's right side less the left, so a large positive one is a very unfavourable step. What isn't in square brackets is a gas. Each gas is the one written molecule, though some would condense or form dimers, as those of Al and Ga do strongly. Plane-wave PAW DFT, with no zero-point terms. Learned potentials proposed the structures, r²SCAN+rVV10 converged them, and any other method is a single point on those. RPBE has no dispersion term, so can put a state that dispersion binds, as it does a large adsorbed molecule, far too high. This sort missed our check against the temperatures at which chlorosilanes and TiCl₄ begin to etch fluoride powders, which tests only an order. Over 17 cases, the energy of an atom's whole removal from one flat face in r²SCAN+rVV10 put 28 of 38 like pairs (74%) in the measured order, where the mark was 75% and chance gives 50%. Those cases rest on seven slabs, and no other ligand or sort of surface was tested. With two or more ligands on the atom, one search alone can miss a far lower form. "], "members": [{"member": "1", "note": "[surface] + H₂ → [Hf with 1 H] + HF. It starts from a rebuilt surface, 0.24 eV below the prepared one in r²SCAN+rVV10, in which the Hf atom has moved 2.1 Å and has 6 F and 1 O as neighbours. Its own record lists a doubt.", "r²SCAN+rVV10": 2.0, "HSE06-D3(BJ)": 1.69, "rev-vdW-DF2": 1.82, "ωB97M-V": 1.9}, {"member": "2", "note": "[Hf with 1 H] + H₂ → [Hf with 2 H] + HF. It starts from a rebuilt surface, 0.24 eV below the prepared one in r²SCAN+rVV10, in which the Hf atom has moved 2.1 Å and has 6 F and 1 O as neighbours. With 2 H, a form with a ligand on a neighbouring atom may lie lower. With 2 H, 1 H lies under the surface, and no way there was calculated. So that state's energy isn't that of binding on top. Its own record lists a doubt.", "r²SCAN+rVV10": 2.02, "HSE06-D3(BJ)": 1.74, "rev-vdW-DF2": 1.89, "RPBE": 1.64, "ωB97M-V": 1.92}, {"member": "3", "note": "[Hf with 2 H] + H₂ → [Hf with 3 H] + HF. It starts from a rebuilt surface, 0.24 eV below the prepared one in r²SCAN+rVV10, in which the Hf atom has moved 2.1 Å and has 6 F and 1 O as neighbours. With 2 H, a form with a ligand on a neighbouring atom may lie lower. With 2 H, 1 H lies under the surface, and no way there was calculated. So that state's energy isn't that of binding on top. With 3 H, a form with a ligand on a neighbouring atom may lie lower. Its own record lists a doubt.", "r²SCAN+rVV10": 1.93, "HSE06-D3(BJ)": 1.62, "rev-vdW-DF2": 1.76, "RPBE": 1.49, "ωB97M-V": 1.83}, {"member": "4", "note": "[Hf with 3 H] + H₂ → [Hf with 4 H] + HF. It starts from a rebuilt surface, 0.24 eV below the prepared one in r²SCAN+rVV10, in which the Hf atom has moved 2.1 Å and has 6 F and 1 O as neighbours. With 3 H, a form with a ligand on a neighbouring atom may lie lower. With 4 H, a form with a ligand on a neighbouring atom may lie lower. Its own record lists a doubt.", "r²SCAN+rVV10": 2.04, "HSE06-D3(BJ)": 1.76, "rev-vdW-DF2": 1.91, "RPBE": 1.69, "ωB97M-V": 1.94}]}, {"quantity": "the energy for the atom to leave with its ligands, in eV", "methods_and_checks": ["A model of a step in thermal atomic layer etching. Materials and reagents are varied systematically, so this pair needn't be a known or workable etch. Each value is the energy of its equation's right side less the left, so a large positive one is a very unfavourable step. What isn't in square brackets is a gas. Each gas is the one written molecule, though some would condense or form dimers, as those of Al and Ga do strongly. Plane-wave PAW DFT, with no zero-point terms. Learned potentials proposed the structures, r²SCAN+rVV10 converged them, and any other method is a single point on those. RPBE has no dispersion term, so can put a state that dispersion binds, as it does a large adsorbed molecule, far too high. This sort missed our check against the temperatures at which chlorosilanes and TiCl₄ begin to etch fluoride powders, which tests only an order. Over 17 cases, the energy of an atom's whole removal from one flat face in r²SCAN+rVV10 put 28 of 38 like pairs (74%) in the measured order, where the mark was 75% and chance gives 50%. Those cases rest on seven slabs, and no other ligand or sort of surface was tested. With two or more ligands on the atom, one search alone can miss a far lower form. "], "members": [{"member": "1", "note": "[Hf with 1 H] → [vacancy] + HfHF₃. It starts from a rebuilt surface, 0.24 eV below the prepared one in r²SCAN+rVV10, in which the Hf atom has moved 2.1 Å and has 6 F and 1 O as neighbours. Its own record lists a doubt.", "r²SCAN+rVV10": 3.35, "HSE06-D3(BJ)": 2.91, "rev-vdW-DF2": 2.51, "ωB97M-V": 3.38}, {"member": "2", "note": "[Hf with 2 H] → [vacancy] + HfH₂F₂. It starts from a rebuilt surface, 0.24 eV below the prepared one in r²SCAN+rVV10, in which the Hf atom has moved 2.1 Å and has 6 F and 1 O as neighbours. With 2 H, a form with a ligand on a neighbouring atom may lie lower. With 2 H, 1 H lies under the surface, and no way there was calculated. So that state's energy isn't that of binding on top. Its own record lists a doubt.", "r²SCAN+rVV10": 3.67, "HSE06-D3(BJ)": 3.32, "rev-vdW-DF2": 2.93, "RPBE": 1.21, "ωB97M-V": 3.65}, {"member": "3", "note": "[Hf with 3 H] → [vacancy] + HfH₃F. It starts from a rebuilt surface, 0.24 eV below the prepared one in r²SCAN+rVV10, in which the Hf atom has moved 2.1 Å and has 6 F and 1 O as neighbours. With 3 H, a form with a ligand on a neighbouring atom may lie lower. Its own record lists a doubt.", "r²SCAN+rVV10": 4.23, "HSE06-D3(BJ)": 3.98, "rev-vdW-DF2": 3.61, "RPBE": 2.04, "ωB97M-V": 4.17}, {"member": "4", "note": "[Hf with 4 H] → [vacancy] + HfH₄. It starts from a rebuilt surface, 0.24 eV below the prepared one in r²SCAN+rVV10, in which the Hf atom has moved 2.1 Å and has 6 F and 1 O as neighbours. With 4 H, a form with a ligand on a neighbouring atom may lie lower. Its own record lists a doubt.", "r²SCAN+rVV10": 4.83, "HSE06-D3(BJ)": 4.64, "rev-vdW-DF2": 4.29, "RPBE": 2.8, "ωB97M-V": 4.7}]}, {"quantity": "the energy of the whole removal from this site, in eV", "methods_and_checks": ["A model of a step in thermal atomic layer etching. Materials and reagents are varied systematically, so this pair needn't be a known or workable etch. Each value is the energy of its equation's right side less the left, so a large positive one is a very unfavourable step. What isn't in square brackets is a gas. Each gas is the one written molecule, though some would condense or form dimers, as those of Al and Ga do strongly. Plane-wave PAW DFT, with no zero-point terms. Learned potentials proposed the structures, r²SCAN+rVV10 converged them, and any other method is a single point on those. RPBE has no dispersion term, so can put a state that dispersion binds, as it does a large adsorbed molecule, far too high. This sort missed our check against the temperatures at which chlorosilanes and TiCl₄ begin to etch fluoride powders, which tests only an order. Over 17 cases, the energy of an atom's whole removal from one flat face in r²SCAN+rVV10 put 28 of 38 like pairs (74%) in the measured order, where the mark was 75% and chance gives 50%. Those cases rest on seven slabs, and no other ligand or sort of surface was tested. With two or more ligands on the atom, one search alone can miss a far lower form. "], "members": [{"member": "1", "note": "[surface] + H₂ → [vacancy] + HfHF₃ + HF. It starts from a rebuilt surface, 0.24 eV below the prepared one in r²SCAN+rVV10, in which the Hf atom has moved 2.1 Å and has 6 F and 1 O as neighbours. Its own record lists a doubt.", "r²SCAN+rVV10": 5.35, "HSE06-D3(BJ)": 4.6, "rev-vdW-DF2": 4.33, "ωB97M-V": 5.29}, {"member": "2", "note": "[surface] + 2 H₂ → [vacancy] + HfH₂F₂ + 2 HF. It starts from a rebuilt surface, 0.24 eV below the prepared one in r²SCAN+rVV10, in which the Hf atom has moved 2.1 Å and has 6 F and 1 O as neighbours. Its own record lists a doubt.", "r²SCAN+rVV10": 7.7, "HSE06-D3(BJ)": 6.75, "rev-vdW-DF2": 6.63, "ωB97M-V": 7.48}, {"member": "3", "note": "[surface] + 3 H₂ → [vacancy] + HfH₃F + 3 HF. It starts from a rebuilt surface, 0.24 eV below the prepared one in r²SCAN+rVV10, in which the Hf atom has moved 2.1 Å and has 6 F and 1 O as neighbours. Its own record lists a doubt.", "r²SCAN+rVV10": 10.18, "HSE06-D3(BJ)": 9.03, "rev-vdW-DF2": 9.07, "RPBE": 6.7, "ωB97M-V": 9.82}, {"member": "4", "note": "[surface] + 4 H₂ → [vacancy] + HfH₄ + 4 HF. It starts from a rebuilt surface, 0.24 eV below the prepared one in r²SCAN+rVV10, in which the Hf atom has moved 2.1 Å and has 6 F and 1 O as neighbours. Its own record lists a doubt.", "r²SCAN+rVV10": 12.82, "HSE06-D3(BJ)": 11.45, "rev-vdW-DF2": 11.66, "RPBE": 9.15, "ωB97M-V": 12.3}]}, {"quantity": "the energy to take up the last ligand from another reagent, in eV", "methods_and_checks": ["A model of a step in thermal atomic layer etching. Materials and reagents are varied systematically, so this pair needn't be a known or workable etch. Each value is the energy of its equation's right side less the left, so a large positive one is a very unfavourable step. What isn't in square brackets is a gas. Each gas is the one written molecule, though some would condense or form dimers, as those of Al and Ga do strongly. Plane-wave PAW DFT, with no zero-point terms. Learned potentials proposed the structures, r²SCAN+rVV10 converged them, and any other method is a single point on those. RPBE has no dispersion term, so can put a state that dispersion binds, as it does a large adsorbed molecule, far too high. This sort missed our check against the temperatures at which chlorosilanes and TiCl₄ begin to etch fluoride powders, which tests only an order. Over 17 cases, the energy of an atom's whole removal from one flat face in r²SCAN+rVV10 put 28 of 38 like pairs (74%) in the measured order, where the mark was 75% and chance gives 50%. Those cases rest on seven slabs, and no other ligand or sort of surface was tested. With two or more ligands on the atom, one search alone can miss a far lower form. "], "members": [{"member": "1", "note": "[surface] + SiH₄ → [Hf with 1 H] + SiH₃F. It starts from a rebuilt surface, 0.24 eV below the prepared one in r²SCAN+rVV10, in which the Hf atom has moved 2.1 Å and has 6 F and 1 O as neighbours. Its own record lists a doubt.", "r²SCAN+rVV10": 0.84, "HSE06-D3(BJ)": 0.69, "rev-vdW-DF2": 0.72, "ωB97M-V": 0.8}, {"member": "2", "note": "[Hf with 1 H] + SiH₄ → [Hf with 2 H] + SiH₃F. It starts from a rebuilt surface, 0.24 eV below the prepared one in r²SCAN+rVV10, in which the Hf atom has moved 2.1 Å and has 6 F and 1 O as neighbours. With 2 H, a form with a ligand on a neighbouring atom may lie lower. With 2 H, 1 H lies under the surface, and no way there was calculated. So that state's energy isn't that of binding on top. Its own record lists a doubt.", "r²SCAN+rVV10": 0.86, "HSE06-D3(BJ)": 0.74, "rev-vdW-DF2": 0.78, "ωB97M-V": 0.82}, {"member": "3", "note": "[Hf with 2 H] + SiH₄ → [Hf with 3 H] + SiH₃F. It starts from a rebuilt surface, 0.24 eV below the prepared one in r²SCAN+rVV10, in which the Hf atom has moved 2.1 Å and has 6 F and 1 O as neighbours. With 2 H, a form with a ligand on a neighbouring atom may lie lower. With 2 H, 1 H lies under the surface, and no way there was calculated. So that state's energy isn't that of binding on top. With 3 H, a form with a ligand on a neighbouring atom may lie lower. Its own record lists a doubt.", "r²SCAN+rVV10": 0.77, "HSE06-D3(BJ)": 0.62, "rev-vdW-DF2": 0.66, "RPBE": 0.52, "ωB97M-V": 0.72}, {"member": "4", "note": "[Hf with 3 H] + SiH₄ → [Hf with 4 H] + SiH₃F. It starts from a rebuilt surface, 0.24 eV below the prepared one in r²SCAN+rVV10, in which the Hf atom has moved 2.1 Å and has 6 F and 1 O as neighbours. With 3 H, a form with a ligand on a neighbouring atom may lie lower. With 4 H, a form with a ligand on a neighbouring atom may lie lower. Its own record lists a doubt.", "r²SCAN+rVV10": 0.88, "HSE06-D3(BJ)": 0.76, "rev-vdW-DF2": 0.81, "RPBE": 0.72, "ωB97M-V": 0.84}]}, {"quantity": "the energy of the whole removal from this site by that reagent, in eV", "methods_and_checks": ["A model of a step in thermal atomic layer etching. Materials and reagents are varied systematically, so this pair needn't be a known or workable etch. Each value is the energy of its equation's right side less the left, so a large positive one is a very unfavourable step. What isn't in square brackets is a gas. Each gas is the one written molecule, though some would condense or form dimers, as those of Al and Ga do strongly. Plane-wave PAW DFT, with no zero-point terms. Learned potentials proposed the structures, r²SCAN+rVV10 converged them, and any other method is a single point on those. RPBE has no dispersion term, so can put a state that dispersion binds, as it does a large adsorbed molecule, far too high. This sort missed our check against the temperatures at which chlorosilanes and TiCl₄ begin to etch fluoride powders, which tests only an order. Over 17 cases, the energy of an atom's whole removal from one flat face in r²SCAN+rVV10 put 28 of 38 like pairs (74%) in the measured order, where the mark was 75% and chance gives 50%. Those cases rest on seven slabs, and no other ligand or sort of surface was tested. With two or more ligands on the atom, one search alone can miss a far lower form. "], "members": [{"member": "1", "note": "[surface] + SiH₄ → [vacancy] + HfHF₃ + SiH₃F. It starts from a rebuilt surface, 0.24 eV below the prepared one in r²SCAN+rVV10, in which the Hf atom has moved 2.1 Å and has 6 F and 1 O as neighbours. Its own record lists a doubt.", "r²SCAN+rVV10": 4.19, "HSE06-D3(BJ)": 3.6, "rev-vdW-DF2": 3.23, "ωB97M-V": 4.18}, {"member": "2", "note": "[surface] + 2 SiH₄ → [vacancy] + HfH₂F₂ + 2 SiH₃F. It starts from a rebuilt surface, 0.24 eV below the prepared one in r²SCAN+rVV10, in which the Hf atom has moved 2.1 Å and has 6 F and 1 O as neighbours. Its own record lists a doubt.", "r²SCAN+rVV10": 5.38, "HSE06-D3(BJ)": 4.75, "rev-vdW-DF2": 4.43, "ωB97M-V": 5.27}, {"member": "3", "note": "[surface] + 3 SiH₄ → [vacancy] + HfH₃F + 3 SiH₃F. It starts from a rebuilt surface, 0.24 eV below the prepared one in r²SCAN+rVV10, in which the Hf atom has moved 2.1 Å and has 6 F and 1 O as neighbours. Its own record lists a doubt.", "r²SCAN+rVV10": 6.71, "HSE06-D3(BJ)": 6.04, "rev-vdW-DF2": 5.77, "ωB97M-V": 6.51}, {"member": "4", "note": "[surface] + 4 SiH₄ → [vacancy] + HfH₄ + 4 SiH₃F. It starts from a rebuilt surface, 0.24 eV below the prepared one in r²SCAN+rVV10, in which the Hf atom has moved 2.1 Å and has 6 F and 1 O as neighbours. Its own record lists a doubt.", "r²SCAN+rVV10": 8.19, "HSE06-D3(BJ)": 7.46, "rev-vdW-DF2": 7.26, "ωB97M-V": 7.89}]}]}